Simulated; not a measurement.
{"formula": "Tl2Cu3RuF12", "space_group": "C2/m", "property": "relaxed structure and formation energy", "method": {"name": "r²SCAN+U (U = 3 eV on Cu)", "program": "our DFT code", "known_error": "On oxides, oxysalts and halides of mono- and divalent Cu in our tests, each left out of the fit of its elements' energies, it missed measured formation enthalpies by 0.02 eV per atom on average. Its competing phases and elements may have used any of our builds. Put on one zero, their energies agreed within 0.13 meV per atom in nine of ten, but about one magnetic run in fifty ended in another state."}, "notes": ["The values with spin–orbit coupling rest on a further run, with no atom moved and the spins started along c. All the others leave it out. In our tests on six compounds, our DFT code and VASP differed by 0.01 eV per atom on average in the coupling's effect on the formation energy.", "The hull is built from a list of measured and predicted phases of these elements, in the same method. Most of those were relaxed by a learned potential and then loosely by DFT, which in a few left the potential's cell as it was.", "The energies of the metals with a U, and of O₂, F₂ and Cl₂, each have a shift that is fitted to measured formation enthalpies.", "A label such as Cu1 counts that element's sites, in the structure's order.", "The formation energy is relative to hcp Tl, Cu's fitted energy, hcp Ru and F₂'s fitted energy.", "Our list of phases has no other structure of this formula, so none was compared.", "The magnetic orders were compared without spin–orbit coupling, which is strong on Ru, and can change which is lowest.", "r²SCAN+U can choose the wrong magnetic order, or give one to a crystal that really has none.", "Where Cu is beyond divalent, the gap and the moments can be false: r²SCAN with a U gave both to LaCuO₃, whose films are paramagnetic metals (Wang et al., arXiv:2504.07369, 2025)."], "caution": "Some of these results are doubtful; see the notes after them.", "values": {"formation_energy_eV_per_atom": -1.96, "energy_above_hull_meV_per_atom": 20, "band_gap_eV": 0.72, "gap_is_direct": false, "least_direct_gap_eV": 0.77, "density_g_per_cm3": 5.41, "volume_Å3_per_atom": 15.82, "magnetic_order": "ferrimagnetic", "kind_of_order_is_decided_in_this_method": false, "net_moment_μB_per_formula_unit": 3.0, "formation_energy_with_spin_orbit_eV_per_atom": -1.938, "band_gap_with_spin_orbit_eV": 0.67, "dimensions_of_bonding": 3, "is_polar": false, "nearest_neighbours_Å": {"Cu–F": 1.9, "Ru–F": 1.92, "Tl–F": 2.79}, "neighbours": {"Tl": "7 F at 2.79 to 3.29 Å [6 more F at 3.62 to 3.68 Å]", "Cu1 and Cu2": "6 F (4 at 1.90 to 1.91 and 2 at 2.27 to 2.28 Å) [CuF₆ octahedron, uneven bonds, angles 83 to 97°]", "Ru": "6 F (4 at 1.92 and 2 at 1.94 Å) [RuF₆ octahedron, angles 86 to 94°]", "F1 and F3": "1 Ru at 1.92 to 1.94 Å, 1 Cu at 2.27 to 2.28 Å (Ru–F–Cu 133 to 134°) and 1 Tl at 3.08 to 3.10 Å", "F2": "2 Cu at 1.91 Å (137° apart) and 2 Tl at 2.98 and 3.29 Å", "F4": "2 Cu at 1.90 Å (136° apart) and 1 Tl at 2.79 Å"}, "shortest_distances_of_other_pairs_Å": {"Cu–Cu": 3.52, "Tl–Cu": 3.73, "Tl–Ru": 3.83, "Cu–Ru": 3.86}, "lowest_mixture_of_other_formulas": [{"formula": "CuF2", "space_group": "P2_1/c", "share_of_atoms": 0.5, "formation_energy_eV_per_atom": -1.878, "structure_is_from": "the Materials Project"}, {"formula": "Tl2RuF6", "space_group": "P-3m1", "share_of_atoms": 0.5, "formation_energy_eV_per_atom": -2.083, "structure_is_from": "OQMD"}], "energy_above_that_mixture_meV_per_atom": 20}, "structure": {"cell": {"a": 12.164, "b": 7.129, "c": 7.758, "beta": 122.16}, "sites": [["Tl", "4i", 0.3639, 0, 0.7013], ["Cu", "2a", 0, 0, 0], ["Cu", "4e", 0.25, 0.25, 0], ["Ru", "2c", 0, 0, 0.5], ["F", "4i", 0.0795, 0, 0.3396], ["F", "4i", 0.3167, 0, 0.0409], ["F", "8j", 0.1225, 0.1934, 0.6587], ["F", "8j", 0.1235, 0.194, 0.065]], "relaxed_in": "r²SCAN+U (U = 3 eV on Cu)", "before_relaxation": {"source": "a calculated one from the Alexandria database", "space_group": "R-3m", "cell": {"a": 7.108, "c": 20.335}, "sites": [["Tl", "6c", 0, 0, 0.4022], ["Cu", "9d", 0.5, 0, 0.5], ["Ru", "3a", 0, 0, 0], ["F", "18h", 0.1304, 0.8696, 0.9466], ["F", "18h", 0.1348, 0.8652, 0.1901]]}}, "notes_on_the_results": {"notes": ["DFT reaches this structure both by itself and after a learned potential has taken the relaxation's first steps. No distortion of lower symmetry was looked for, except any that an order of spins or orbitals brings, so the crystal may be unstable against one.", "The crystal's relaxation began in space group R-3m with 18 atoms in the primitive cell, and didn't keep that symmetry.", "Through its 7 F, Tl shares faces with 2 Cu and 1 Ru, an edge with 1 Tl, and corners with 5 Cu. Through its 6 F, Cu1 shares corners with 6 Tl, 4 Cu (Cu–F–Cu 136°) and 2 Ru. Through its 6 F, Cu2 shares faces with 2 Tl, and corners with 2 Tl, 4 Cu (Cu–F–Cu 136 to 137°) and 2 Ru. Through its 6 F, Ru shares faces with 2 Tl, and corners with 6 Cu.", "The magnetic order is undecided, since the lowest states are too close to rank with confidence.", "Occupations of the d shells' natural orbitals, out of 1 for each spin, with U = 3 eV on Cu: Cu2, majority 1.00 × 2, 0.99 × 3 and minority 1.00 × 2, 0.99, 0.98, 0.21; Cu1, majority 1.00 × 2, 0.99 × 3 and minority 1.00 × 2, 0.99 × 2, 0.21.", "The electrons with a U may settle in several states, and this is the lowest that a search found in this cell.", "The band gap is indirect, from the zone-boundary point k = (0.5, 0.5, 0) to the zone-boundary point k = (0, 0, 0.5). Both edges of the gap belong to the minority spin. The least direct gap within one spin lies at the zone-boundary point k = (0, 0, 0.5). Here k is in the reciprocal axes of the conventional cell.", "The crystal has moments on Ru, which has no U, and in our tests on such compounds the gap in r²SCAN+U was typically a third of HSE06's."]}, "run_times": {"relaxation_and_ground_state": ["The learned potential PET-MAD, first guess at the structure, which DFT may not use (18 atoms): 13 s on 4 vCPUs (AMD EPYC).", "Our DFT code, r²SCAN+U single point, 14 runs (18 atoms): from 11 s (50 k-points, light settings) to 58 s (36 k-points, spin-polarised) on 4 vCPUs (Intel Xeon), summing to 7.2 min.", "Our DFT code, r²SCAN+U single point, 7 runs (spin-polarised): from 16 s (18 atoms, 200 k-points) to 43 s (36 atoms, 32 k-points, light settings) on 16 vCPUs (Intel Xeon), summing to 3.1 min.", "Our DFT code, r²SCAN+U search for the lowest filling of the orbitals, 4 runs (18 atoms, 2×2×2 k-mesh, spin-polarised, light settings): 46 s to 4.5 min each on 4 vCPUs (Intel Xeon), summing to 8.9 min.", "Our DFT code, r²SCAN+U relaxation, 7 runs (spin-polarised): from 15 s (18 atoms, 50 k-points, 5 steps) to 6.2 min (36 atoms, 100 k-points, 12 steps) on 16 vCPUs (Intel Xeon), summing to 12 min.", "Our DFT code, r²SCAN+U single point with band energies, 3 runs (18 atoms, spin-polarised): from 18 s (48 k-points, bands at 19 k-points) to 90 s (200 k-points, bands at 132 k-points) on 16 vCPUs (Intel Xeon), summing to 2.5 min.", "Our DFT code, r²SCAN+U+SOC single point with band energies (18 atoms, 48 k-points, bands at 19 k-points): 51 s on 16 vCPUs (Intel Xeon).", "Together these used 6.0 vCPU-hours."]}}